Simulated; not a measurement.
{"formula": "Na2Se", "space_group": "Fm-3m", "property": "relaxed structure and ground state", "method": {"name": "r²SCAN+D3", "program": "dft", "in_general": "The crystal is relaxed with density functional theory in a plane-wave PAW code, using r²SCAN+D3, with spin. That is r²SCAN, a meta-GGA functional, with the D3(BJ) correction for dispersion forces. DFT starts from a learned potential's guess (PET-MAD or PET-OMat) where that lies near the starting structure, and from the starting structure too where the guess goes far. A few collinear magnetic orders are tried wherever a moment survives, and the relaxation keeps the starting symmetry unless such an order lowers it. All this is at 0 K, for perfectly ordered crystals, without zero-point energy, spin–orbit coupling or a Hubbard U. D3 adds an attraction between pairs of atoms, whose strength goes by their elements and their numbers of neighbours. It is used with Becke–Johnson damping and without its three-body term. D4 has one, but its pair terms differ too, since they depend on charges and have other fitted numbers. In the binding between layers, chains or molecules, that difference outweighed the triples in about half of 38 crystals that we compared. For some elements the pairs' strength can change abruptly with the number of neighbours, which put steps of up to 75 meV per atom in the energies of their measured crystals as we scaled the cells. Such steps turned up with Cr, Mn, Fe, Co, Ni, Ge, Mo, Tc, Ru, Pd, In, Sn, W, Re, Tl and Pb, though seldom with some of them."}, "structure": {"cell": {"a": 6.719}, "sites": [["Na", "8c", 0.25, 0.25, 0.25], ["Se", "4a", 0, 0, 0]], "relaxed_in": "r²SCAN+D3", "starting_structure": "a measured one from the Crystallography Open Database", "before_relaxation": {"space_group": "Fm-3m", "cell": {"a": 6.809}, "sites": [["Na", "8c", 0.25, 0.25, 0.25], ["Se", "4a", 0, 0, 0]]}}, "values": {"volume_Å3_per_atom": 25.27, "density_g_per_cm3": 2.74, "formation_energy_eV_per_atom": -1.287, "band_gap_eV": 2.75, "least_direct_gap_eV": 2.75, "magnetic_order": "none"}, "measured": ["Measured at an unlisted temperature: a = 6.809 Å (Zintl et al., Zeitschrift für Elektrochemie und angewandte physikalische Chemie 40, 588, 1934; COD 1011378). Cells that old were often given in kX units, and so may be 0.2% too short. The relaxed volume is 3.9% smaller."], "notes_on_the_results": {"notes": ["Relaxed Na₂Se: space group Fm-3m, 3 atoms in the primitive cell, 25.27 Å³ per atom, 2.74 g/cm³", "Neighbours: Na has 4 Se at 2.91 Å [NaSe₄ tetrahedron]. Se has 8 Na at 2.91 Å [SeNa₈ cube]. The shortest Na–Na distance is 3.36 Å.", "Formation energy: −1.287 eV per atom, from bcc Na (space group Im-3m) and trigonal Se (space group P3_121).", "Magnetism: no moments survive from a start with parallel spins.", "Band gap (r²SCAN+D3): 2.75 eV, direct, at Γ."]}, "run_times": {"this_calculation": ["r²SCAN+D3 single point, 2 runs (3 atoms): 3 s (8×8×8 k-mesh) and 4 s (5×5×5 k-mesh, spin-polarised) on 4 vCPUs (Intel Xeon).", "r²SCAN+D3 relaxation (3 atoms, 5×5×5 k-mesh, 4 steps): 5 s on 4 vCPUs (Intel Xeon).", "r²SCAN+D3 single point with band energies, 2 runs (3 atoms, 5×5×5 k-mesh): 2 s (bands at 9 k-points) and 3 s (bands at 47 k-points) on 4 vCPUs (Intel Xeon).", "s-dftd3, D3 dispersion energies at several volumes (3 atoms): 1 s on 4 vCPUs (AMD EPYC).", "Together these used 72 vCPU-seconds."]}}